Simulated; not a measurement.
{"formula": "Cs3Re3S4I4", "space_group": "Fm-3m", "property": "lattice thermal conductivity", "of": {"temperature_K": 300}, "method": {"name": "the phonons' Boltzmann equation with three-phonon, four-phonon and isotope scattering, and wave-like tunnelling between branches, on forces from r²SCAN+rVV10", "program": "The DFT code, phono3py 4.13 and FourPhonon 1.3, with our own scripts for the force constants", "known_error": "In our test of r²SCAN near 300 K on 44 crystals that are bonded in three dimensions, it lay typically 13% above single crystals' measured values and 50% above polycrystals', and one in ten was off by a factor of 2."}, "notes": ["The conductivity is a mean over directions, for the perfect lattice as it is at 0 K, whether or not that survives to this temperature.", "The force constants were fitted to the forces in 28 randomly displaced supercells, with Born charges found by perturbation theory with r²SCAN.", "The strongest bonds set the cubic forces' share, which says little of a loosely held atom.", "The carriers' medians are weighted by the heat that each mode carries, and that of the free path needn't be the product of the other two. These medians follow whichever modes still carry the heat, so more scattering can raise them.", "Branches are counted from the lowest at each wavevector.", "The phonons' mesh has 125 wavevectors, and a listed mode's share of the heat is that of all its equivalent wavevectors together. The modes nearest Γ also stand for the longer waves that the mesh misses, so their shares, and those of the lowest frequencies, depend on the mesh.", "Tunnelling between branches is in the conductivity, and is left out of the shares of the heat and of the medians.", "An element's sites are numbered in the order in which the structure lists them.", "Wavevectors q are in the reciprocal axes of the conventional cell.", "The values leave out spin–orbit coupling.", "The remaining notes are on the crystal's structure and ground state.", "The gap in r²SCAN+rVV10 is typically 20 to 30% too narrow, by our tests.", "With spin–orbit coupling a gap in r²SCAN+rVV10 is usually too narrow, so it needn't be nearer the real one than the gap without."], "caution": "The crystal's structure or ground state is in some doubt; see the notes after the results.", "values": {"conductivity_W_per_m_K": 0.26, "isotopically_pure_conductivity_W_per_m_K": 0.26, "conductivity_in_100_nm_grains_W_per_m_K": 0.23, "frequency_below_which_heat_is_carried_in_100_nm_grains_cm-1": {"50%": 16, "90%": 50}, "percent_of_heat_by_the_lowest_three_branches_in_100_nm_grains": 70, "lattice_thermal_diffusivity_mm2_per_s": 0.23, "isochoric_heat_capacity_MJ_per_m3_K": 1.1, "heat_carriers": {"median_free_path_nm": 13, "median_speed_km_per_s": 1.0, "median_lifetime_ps": 12, "percent_of_heat_capacity_that_carries_half_the_heat": 0.68}, "frequency_below_which_heat_is_carried_cm-1": {"50%": 16, "90%": 47}, "percent_of_heat_by_frequency_cm-1": {"0 to 10": 20, "10 to 20": 44, "20 to 30": 17, "30 to 40": 3, "40 to 50": 7, "50 to 60": 5, "over 60": 4}, "percent_of_heat_by_branch": {"1": 20, "2": 23, "3": 30, "4": 3, "5": 2, "6": 2, "7 to 84": 19}, "modes_that_carry_the_most_heat": [{"branch": 3, "at": "q = (1/5, 1/5, 1/5)", "equivalent_wavevectors": 8, "frequency_cm-1": 14, "speed_km_per_s": 1.8, "lifetime_ps": 19, "percent_of_heat": 17.4}, {"branch": 1, "at": "q = (1/5, 1/5, 1/5)", "equivalent_wavevectors": 8, "frequency_cm-1": 9, "speed_km_per_s": 1.1, "lifetime_ps": 18, "percent_of_heat": 6.2}, {"branch": 2, "at": "q = (1/5, 1/5, 1/5)", "equivalent_wavevectors": 8, "frequency_cm-1": 9, "speed_km_per_s": 1.1, "lifetime_ps": 18, "percent_of_heat": 6.2}, {"branch": 2, "at": "q = (3/5, 1/5, 1/5)", "equivalent_wavevectors": 24, "frequency_cm-1": 16, "speed_km_per_s": 1.0, "lifetime_ps": 9.3, "percent_of_heat": 5.5}, {"branch": 1, "at": "q = (2/5, 2/5, 0)", "equivalent_wavevectors": 12, "frequency_cm-1": 14, "speed_km_per_s": 1.1, "lifetime_ps": 16, "percent_of_heat": 5.5}, {"branch": 3, "at": "q = (2/5, 2/5, 0)", "equivalent_wavevectors": 12, "frequency_cm-1": 21, "speed_km_per_s": 1.2, "lifetime_ps": 12, "percent_of_heat": 5.4}, {"branch": 3, "at": "q = (2/5, 0, 0)", "equivalent_wavevectors": 6, "frequency_cm-1": 17, "speed_km_per_s": 1.8, "lifetime_ps": 7.9, "percent_of_heat": 5.0}, {"branch": 2, "at": "q = (2/5, 0, 0)", "equivalent_wavevectors": 6, "frequency_cm-1": 10, "speed_km_per_s": 1.1, "lifetime_ps": 18, "percent_of_heat": 3.8}], "heat_capacity_weighted_anharmonic_linewidth_percent_of_frequency": 3.6, "that_linewidth_without_four_phonon_scattering_percent": 2.3, "cubic_forces_at_classical_thermal_displacements_percent_of_harmonic": 13, "four_phonon_percent_of_heat_carrying_phonons_scattering": 13, "tunnelling_percent_of_conductivity": 31}, "structure": {"cell": {"a": 15.795}, "sites": [["Cs", "24d", 0, 0.25, 0.25], ["Re", "24e", 0.1159, 0, 0], ["S", "32f", 0.1076, 0.1076, 0.1076], ["I", "8c", 0.25, 0.25, 0.25], ["I", "24e", 0.2928, 0, 0]], "relaxed_in": "r²SCAN+rVV10", "starting_structure": "a measured one from the Crystallography Open Database"}, "ground_state": {"method": "r²SCAN+rVV10", "program": "dft", "energy_above_hull_meV_per_atom": 0, "magnetic_order": "none"}, "notes_on_the_results": {"notes": ["The conductivity would be 15% higher without four-phonon scattering, and unchanged in the relaxation-time approximation.", "Our own correction for the longest sound waves, which phono3py's mesh samples poorly, gives 14% of the conductivity.", "The grains' walls are taken to scatter every phonon. The conductivity in grains includes 0.08 W/(m K) of tunnelling, which was calculated again with the walls' scattering added to the modes' widths.", "Tunnelling isn't calculated again for the mean values without four-phonon scattering and with one isotope of each element, but is held at 0.08 W/(m K).", "By the fitted force constants, the lowest optical mode at Γ is 33 cm⁻¹, with 78% of its kinetic energy on Cs and 22% on I (22% on I2); and the lowest mode of the waves that double the cell, at X, is 17 cm⁻¹, with 45% of its kinetic energy on Cs and 43% on I (40% on I2). Under 40 cm⁻¹ the fit can be off by tens of cm⁻¹, and can hide a weak instability. A mode can be low because its atoms are heavy, so these shares needn't show which atom is held most loosely.", "A separate calculation of its harmonic spectrum, by frozen waves, found no imaginary mode at its own wavevectors.", "The remaining notes are on the crystal's structure and ground state.", "The ground state's band edges weren't searched for again with spin–orbit coupling, so its gap with that may be too wide."]}, "run_times": {"this_property": ["Drawing of randomly displaced supercells: 1 s on 4 vCPUs (AMD EPYC).", "r²SCAN+rVV10 single point, 32 runs: from 18 s (84 atoms, 2 k-points) to 58 s (112 atoms, 4 k-points) on 16 vCPUs (AMD EPYC), summing to 18 min.", "r²SCAN DFPT permittivity and Born charges with their ground state (28 atoms, 16 k-points, further k-points of its own for the field's response): 27 s on 16 vCPUs (AMD EPYC).", "phono3py and FourPhonon, phonon Boltzmann transport with three-phonon scattering and randomly sampled four-phonon processes, after a fit of force constants to given forces (28 atoms, 125 three-phonon q-points): 99 s on 16 vCPUs (AMD EPYC).", "Together these used 5.4 vCPU-hours."]}}